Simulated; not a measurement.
{"formula": "BiCl3", "space_group": "Pnma", "property": "band gap", "method": {"name": "HSE06, without phonons or spin–orbit coupling, but for the values that name the coupling", "program": "dft", "known_error": "In our tests on 56 compounds of Tl, Pb or Bi, HSE06 without spin–orbit coupling missed the measured gap by 0.5 eV on average, and was usually too wide."}, "notes": ["HSE06's band edges were sought on its k-mesh, at points where the ground state's bands lie at or near their edges, and where its own levels pointed to a narrower gap. So a place that symmetry doesn't fix is usually taken from those bands, and is only rough.", "The change that spin–orbit coupling makes to the gap is from HSE06 made self-consistent with it.", "In our tests on 16 gaps under 4 eV, HSE06 with the coupling was 0.2 eV narrower than measured on average, and it can be 1 eV narrower in an ionic crystal.", "Coordinates of k are in the reciprocal axes of the conventional cell.", "The remaining notes are on the crystal's structure and ground state.", "A measured crystal that otherwise matches it is reported with a distortion to a lower symmetry, which the calculated one lacks.", "A real form can lie above another if it is made at high pressure or temperature. DFT can also misrank two forms, as r²SCAN puts rutile above anatase, and hcp Co above bcc."], "caution": "The crystal's structure or ground state is in some doubt; see the notes after the results.", "structure": {"cell": {"a": 7.525, "b": 8.826, "c": 6.256}, "sites": [["Bi", "4c", 0.07, 0.25, 0.0145], ["Cl", "4c", 0.4545, 0.25, 0.8638], ["Cl", "8d", 0.1757, 0.5619, 0.8569]], "relaxed_in": "r²SCAN+rVV10", "starting_structure": "a measured one from the Crystallography Open Database"}, "values": {"band_gap_eV": 4.29, "gap_type": "indirect", "valence_top_at": "near k = (0.25, 0.44, 0)", "conduction_bottom_at": "near k = (0, 0.41, 0.26)", "least_direct_gap_eV": 4.46, "least_direct_gap_at": "near k = (0, 0.41, 0.26)", "band_gap_with_spin_orbit_eV": 3.55, "least_direct_gap_with_spin_orbit_eV": 3.67}, "ground_state": {"method": "r²SCAN+rVV10", "program": "dft", "energy_above_hull_meV_per_atom": 10, "band_gap_eV": 3.65, "band_gap_with_spin_orbit_eV": 2.92, "magnetic_order": "none"}, "notes_on_the_results": {"notes": ["The remaining notes are on the crystal's structure and ground state.", "Its volume ends 6% smaller than in the measured structure from which it began, which is beyond the usual error.", "The crystal's relaxation began in space group Pna2_1 with 16 atoms in the primitive cell, and ended within 0.03 Å of the higher symmetry of space group Pnma.", "The crystal lies 10 meV per atom above another structure of this formula, one from our own calculations in space group Cmc2_1."]}, "run_times": {"this_property": ["HSE06 single point with band energies, 2 runs (16 atoms): 16 s (12 k-points, bands at 3 k-points) and 27 s (3×3×3 k-mesh, bands at 12 k-points) on 16 vCPUs (AMD EPYC).", "HSE06+SOC single point with band energies (16 atoms, 12 k-points, bands at 3 k-points): 2.2 min on 32 vCPUs (Intel Xeon).", "Together these used 82 vCPU-minutes."]}}